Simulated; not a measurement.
{"formula": "Sr3CaAg", "space_group": "Cm", "property": "magnetic ground state among collinear orders", "method": {"name": "r²SCAN", "program": "dft", "known_error": "On metals with no moment on V to Ni or in an f shell in our tests, it told rightly whether a magnet has a net moment or is an antiferromagnet in 4 of 7, gave moments to 7 of 18 that have no magnetic order, and made weak magnets' moments several times too large. Its competing phases and elements may have used any of our builds. Put on one zero, their energies agreed within 0.13 meV per atom in nine of ten, but about one magnetic run in fifty ended in another state."}, "notes": ["The moments are spins alone, and a site's is that within a sphere whose radius is about 0.4 of its atom's shortest bond.", "A label such as Sr5 counts that element's sites, in the structure's order.", "The polarisation is averaged over about 0.1 eV.", "r²SCAN can give a metal moments that are too large, or that the real one lacks, and can choose the wrong order."], "caution": "Some of these results are doubtful; see the notes after them.", "values": {"magnetic_order": "ferromagnetic", "kind_of_order_is_decided_in_this_method": false, "net_moment_μB_per_formula_unit": 0.25, "magnetisation_T": 0.013, "site_moments_μB": {"Sr5": 0.03}, "spin_polarisation_at_fermi_level_percent": 1, "list_of_orders": [{"order": "parallel spins", "energy_meV_per_magnetic_atom": 0}, {"order": "no moments", "energy_meV_per_magnetic_atom": 49}]}, "structure": {"cell": {"a": 13.991, "b": 4.302, "c": 16.069, "beta": 115.4}, "sites": [["Sr", "2a", 0, 0, 0], ["Sr", "2a", -0.0008, 0, 0.3848], ["Sr", "2a", 0.2127, 0, 0.8522], ["Sr", "2a", 0.3294, 0, 0.1307], ["Sr", "2a", 0.6657, 0, 0.2581], ["Sr", "2a", 0.6744, 0, 0.6213], ["Ca", "2a", 0.3414, 0, 0.5033], ["Ca", "2a", 0.4561, 0, 0.7655], ["Ag", "2a", -0.0033, 0, 0.6375], ["Ag", "2a", 0.6626, 0, 0.9795]], "relaxed_in": "r²SCAN", "starting_structure": "a calculated one from the Alexandria database"}, "ground_state": {"method": "r²SCAN", "program": "dft", "energy_above_hull_meV_per_atom": 14}, "notes_on_the_results": {"notes": ["By their coarse meshes of k-points, the list's energies can be several meV off.", "The magnetic order is undecided, since no order with opposed spins was tried. The values are for parallel spins.", "This is the lowest state found from two collinear starts. The list's distances and energies, per Ag, are from rougher runs with fewer k-points, on the structure relaxed from parallel spins. With the two compared states relaxed and with the full k-points, the best other state lies 44 meV per Ag higher. Most of the moment lies outside the spheres of the atoms that count as magnetic, so these energies aren't couplings between those atoms' spins."]}}